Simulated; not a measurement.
{"formula": "Pd8AlGe2", "space_group": "Immm", "property": "plasma frequency and Fermi velocity", "method": {"name": "r²SCAN", "program": "The DFT code and BoltzTraP2 26.3.1", "known_error": "In our tests on 28 metals, its plasma frequencies missed the measured ones by 13% in the median and were mostly too high, most of all in the magnets Fe and FeSn, at 1.7 and 2.6 times the measured."}, "notes": ["BoltzTraP2 interpolated the bands from 1513 irreducible k-points. The sums over the Fermi surface are at 300 K, without spin–orbit coupling. The plasma frequency is Drude's, unscreened. All electrons are taken to have one mean free path λ, which isn't calculated. Correlations that make electrons heavier are left out."], "values": {"plasma_frequency_eV": 4.64, "rms_fermi_velocity_1e5_m_per_s": 6.5, "resistivity_times_mean_free_path_1e-16_ohm_m2": 15.9, "lowest_plasma_frequency_eV": 4.25, "highest_plasma_frequency_eV": 5.2, "resistivity_times_mean_free_path_along_best_axis_1e-16_ohm_m2": 13.1, "resistivity_times_mean_free_path_along_worst_axis_1e-16_ohm_m2": 17.8}, "structure": {"cell": {"a": 3.989, "b": 7.039, "c": 11.748}, "sites": [["Pd", "4g", 0, 0.3074, 0], ["Pd", "4i", 0, 0, 0.1375], ["Pd", "8l", 0, 0.2237, 0.336], ["Al", "2b", 0, 0.5, 0.5], ["Ge", "4j", 0.5, 0, 0.3155]], "relaxed_in": "r²SCAN", "starting_structure": "a calculated one from the Alexandria database"}, "ground_state": {"method": "r²SCAN", "program": "dft", "energy_above_hull_meV_per_atom": 23, "magnetic_order": "none"}, "notes_on_the_results": {"notes": ["The plasma frequency is 5.20 eV along b, 4.41 along a and 4.25 along c, with a root mean square of 4.64. On their own k-mesh, these sums have 0.29 states per eV and atom at the Fermi level.", "The resistivity times λ is 13.1 × 10⁻¹⁶ Ω m² along b, 17.6 along a and 17.8 along c, with a harmonic mean of 15.9."]}, "run_times": {"this_property": ["r²SCAN single point with band energies, 8 runs (11 atoms, 300 k-points): from 12 s (bands at 93 k-points) to 21 s (bands at 757 k-points) on 16 vCPUs (AMD EPYC), summing to 2.4 min.", "BoltzTraP2, band interpolation and Boltzmann transport, 4 runs (11 atoms, 5 bands): from 5 s (93 irreducible k-points) to 14 s (1,513 irreducible k-points) on 4 vCPUs (AMD EPYC), summing to 31 s.", "Together these used 40 vCPU-minutes."]}}